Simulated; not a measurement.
{"step": "HCOOH* → CHOH* + O*", "covered_by": "(Cp)*, 3 in the cell, or 1.9 a nm²", "abbreviations": {"Cp": "cyclopentadienyl, C5H5"}, "face": "Ru(0001)", "about": "Part of a network of reactions for the thermal atomic layer deposition of Ru on itself. The slab was cut from the crystal at rev-vdW-DF2's lattice (a = 2.711, c = 4.276 Å), and is 6.4 Å thick, with its lowest 50% of atoms held. In rev-vdW-DF2's tests of this slab with Cl, CO and an adatom, a finer k-mesh than the energies' moved an energy of adsorption by up to 0.01 eV (0.5%), a wider cell (where the site was the same) by 0.01 eV (0.6%), and more held layers by 0.07 eV (3.3%), where the percentages are of those energies' mean size.", "method": "Plane-wave PAW DFT in our DFT code. rev-vdW-DF2 made the structures and vibrations, from starts that learned potentials proposed, and r²SCAN+rVV10, optB88-vdW and RPBE are single points on those structures. optB88-vdW is close kin to rev-vdW-DF2, so their agreement shows little. RPBE has no dispersion, so it binds large fragments too weakly, to the slab and to each other. A star marks what is adsorbed. Energies are electronic, with no zero-point energy unless they say so. PET-MAD ran with D3 dispersion. The slab is Ru100, with its lowest 50 atoms held, in a cell of 1.59 nm² by 22.5 Å, with a dipole correction. Its k-mesh is 2×2 shifted for structures and 3×3 shifted for energies, which are extrapolated from a Gaussian smearing of 0.2 eV. Each energy had a search for lower electronic states. rev-vdW-DF2's also tested for a magnet, and the other methods have spin only where it found one. In a bond or a structure the slab's atoms are marked (s) and the layer's (l), and z is from the slab's highest atom under the layer alone. Atoms count as bonded within 1.22 times the sum of their covalent radii plus 0.1 Å, and hollows of different stacking aren't told apart. Wavenumbers are with the slab held still, so by the reduced mass the stretch of a bond to one of its atoms is too low, by up to about half where that atom is much the lighter. The layer is held still too, so the stretch of a heavy atom's bond to one of its light atoms can be several times too low. The layer's copies are spectators, and whatever the equation names is added to them. Every structure has that same count, which stay whole on the slab but are arranged anew, and its energy is taken against the layer alone, as its own search arranged it, which needn't be the lowest way. What is added can squeeze the spectators into the rest of a small cell, which can cost more than on a wide face at this coverage. Only a metal atom that is added, bare or in a complex, may bond to spectators, and not if one of its ligands is their like. Any other bond to one counts as another species, and so as another step. Whether such a layer would form, or last at a process's temperature, isn't tested here. Each reactant and product is at its lowest found, in a cell of its own with the whole layer.", "the_layer_alone_in_rev-vdW-DF2": {"copies_by_their_bonds": {"C to 1 Ru (×5)": 3}}, "search": "The learned potential PET-MAD began 18 scans and 40 guesses with the bonds half made, tried tops in 64 further arrangements of the spectators, and refined the lowest. DFT tried 3 of its lowest paths, and a lower one may exist. Moves between sites, of the spectators too, are taken to be faster than the step.", "known_errors": ["Against 15 barriers of small molecules on Ru, Rh, Ir and NiAl, derived from measurements (three are those of functionals that match molecular beams, one of them RPBE), the mean absolute error was 0.41 eV (46% of the mean size) in rev-vdW-DF2, 0.50 (55%) in r²SCAN+rVV10, 0.35 (39%) in optB88-vdW and 0.16 (18%) in RPBE. On average rev-vdW-DF2 put the 7 from the gas 0.56 eV (77%) too low, the 5 splittings on the surface 0.29 eV (31%) too low and the 3 recombinations 0.28 eV (22%) too high. In rev-vdW-DF2, 29 differences between them of over 0.2 eV (0.87 on average) were 58% off, and 86% had the right sign. So rev-vdW-DF2 missed our pass mark (0.2 eV and 25%, with differences under 50% off and 85% right in sign). RPBE met it. Trends between faces are barely tested. No measured case had a halogen, a precursor or a large ligand, or was on Mo or a silicide.", "That check is of clean faces. Among spectators only two values were checked, water's binding among O on Ru and CO's barrier to burning among O on Rh (with 0.44 of a layer, against the measured 0.5), and the mean absolute error was 0.18 eV (20% of the mean size) in rev-vdW-DF2, 0.33 (37%) in r²SCAN+rVV10, 0.18 (21%) in optB88-vdW and 0.27 (30%) in RPBE. These are too few for a pass.", "A lower arrangement may exist. A fragment that is no step's reactant has seldom had such a start.", "Of 161 random states and tops on covered faces, a search twice as long from another seed found one lower by over 0.1 eV for 29 (18%), by 1.12 eV at most, and only a higher one for 25. It found one for 1 of the 2 that had none.", "In 14 random cases with no spin in the narrower cells, VASP's r²SCAN+rVV10 gave the saddles' heights over their two ends within 0.008 eV of this program's on average (1.0% of their mean size), and 0.04 eV at worst."], "outcome": "The top is a saddle that was converged on DFT's forces, with a negative curvature along its mode. DFT relaxations from its two sides gave the structures before and after it. Those could stop at 0.05 eV/Å, so either may be a shelf and no true minimum.", "top_above_the_reactants_eV": {"clean": {"rev-vdW-DF2": 0.59, "r²SCAN+rVV10": 0.55, "optB88-vdW": 0.63, "RPBE": 0.9}}, "top_above_the_free_molecule_eV": {"covered": {"rev-vdW-DF2": -0.05, "r²SCAN+rVV10": -0.22, "optB88-vdW": -0.05, "RPBE": 1.06, "range": "1.28 eV, 371% of their mean size (0.17 eV without RPBE)", "signs": "differ, but only by RPBE's"}, "clean": {"rev-vdW-DF2": -0.25, "r²SCAN+rVV10": -0.47, "optB88-vdW": -0.23, "RPBE": 0.72}}, "top_above_the_products_eV": {"covered": {"rev-vdW-DF2": 1.29, "r²SCAN+rVV10": 1.42, "optB88-vdW": 1.27, "RPBE": 1.11, "range": "0.31 eV, 24% of their mean size (0.15 eV without RPBE)"}, "clean": {"rev-vdW-DF2": 1.2, "r²SCAN+rVV10": 1.31, "optB88-vdW": 1.19, "RPBE": 1.06}}, "reaction_energy_eV": {"covered": {"rev-vdW-DF2": -0.6, "optB88-vdW": -0.54, "signs": "agree"}, "clean": {"rev-vdW-DF2": -0.61, "r²SCAN+rVV10": -0.76, "optB88-vdW": -0.56, "RPBE": -0.15}}, "rise_of_the_top_from_the_clean_face_eV": {"rev-vdW-DF2": 0.21, "r²SCAN+rVV10": 0.24, "optB88-vdW": 0.18, "RPBE": 0.34, "range": "0.16 eV, 66% of their mean size (0.06 eV without RPBE)", "signs": "agree"}, "rates": {"about": "By transition-state theory, at kT/h over the highest in free energy of the top and the two sides, with no tunnelling, diffusion or count of equivalent paths. Where two fragments meet, a constant is per site, and is to be multiplied by both coverages. The adsorbate's atoms vibrate harmonically on a rigid slab, with imaginary modes and those under 50 cm⁻¹ raised to that, which understates the entropy of what is loosely bound. They leave out the layer's own vibrations and the entropy of its arrangements.", "°C": [200, 300, 400], "forward": {"rev-vdW-DF2_zero_point_change_to_the_top_eV": -0.02, "rev-vdW-DF2_prefactor_over_the_top_at_300_°C_per_s": "1.1e+12", "log10_rate_constant_per_s": {"rev-vdW-DF2": [4.9, 6.2, 7.1], "r²SCAN+rVV10": [4.9, 6.2, 7.1], "optB88-vdW": [4.4, 5.8, 6.7], "RPBE": [1.8, 3.6, 4.9], "range": [3.1, 2.6, 2.2], "range_without_RPBE": [0.5, 0.4, 0.4]}}, "backward": {"rev-vdW-DF2_zero_point_change_to_the_top_eV": 0.01, "rev-vdW-DF2_prefactor_over_the_top_at_300_°C_per_s": "1.4e+13", "log10_rate_constant_per_s": {"rev-vdW-DF2": [-0.7, 1.7, 3.4], "r²SCAN+rVV10": [-2.1, 0.6, 2.5], "optB88-vdW": [-0.5, 1.9, 3.6], "RPBE": [1.2, 3.3, 4.8], "range": [3.3, 2.7, 2.3], "range_without_RPBE": [1.6, 1.3, 1.1]}}, "from_the_gas": {"about": "Of an ideal gas that is trapped at every collision, and then either leaves or takes this step, on 15 sites a nm². It assumes a free way to where the path begins, which may be a ready hole in the layer, so the real chance may be orders of magnitude lower.", "collisions_per_site_and_s_at_10_Pa": [12000.0, 11000.0, 10000.0], "log10_chance_per_collision_if_the_way_in_is_free": {"rev-vdW-DF2": [-4.1, -4.2, -4.2], "r²SCAN+rVV10": [-2.3, -2.6, -2.9], "optB88-vdW": [-4.1, -4.1, -4.1], "RPBE": [-15.9, -13.9, -12.4], "range": [13.6, 11.3, 9.5], "range_without_RPBE": [1.8, 1.6, 1.3]}}}, "in_rev-vdW-DF2": {"apart": {"HCOOH*": "O to 1 Ru", "CHOH*": "C to 2 Ru; O to 1 Ru", "O*": "O to 3 Ru"}, "along_the_path": {"before": {"eV_against_the_top_on_the_structures_mesh": -0.49, "parting_O1–C2_Å": 1.42, "bonded": "O to 2 Ru; C to 1 Ru"}, "top": {"eV_against_the_top_on_the_structures_mesh": 0.0, "parting_O1–C2_Å": 1.86, "bonded": "O to 3 Ru; C to 1 Ru"}, "after": {"eV_against_the_top_on_the_structures_mesh": -0.45, "parting_O1–C2_Å": 2.52, "bonded": "O to 3 Ru; C to 1 Ru"}}, "at_the_top": {"bonds_to_the_slab_Å": {"O1–Ru(s)": [2.03, 2.06, 2.16], "C2–Ru(s)": [2.01]}, "own_bonds_Å": {"C2–H3": 1.1, "C2–O4": 1.32, "O4–H5": 1.01}, "bader_charge_e": -0.75, "bader_charges_e": {"O1": -0.85, "C2": 0.62, "H3": 0.06, "O4": -1.1, "H5": 0.52}, "work_function_eV": {"the_layer_alone": 3.97, "with_it": 3.97}, "wavenumbers_cm-1": "238i 103 162 254 293 363 429 536 693 977 1169 1210 1359 2980 3020", "to_the_nearest_spectators_Å": ["C2–H(l) 2.63", "H5–H(l) 2.73", "O1–H(l) 3.91"], "structure_Å": "O1 0.00 0.00 1.28; C2 1.49 -0.83 2.03; H3 1.73 0.04 2.67; O4 1.18 -1.88 2.78; H5 1.14 -2.67 2.16; Ru(s) -1.29 -0.85 -0.05; Ru(s) 1.54 -0.84 0.02; Ru(s) 0.14 1.57 -0.04; H(l) 3.99 -1.42 2.59; H(l) -0.31 -4.94 2.57; H(l) -1.60 3.32 2.57"}}, "notes": ["Some of the clean face's values are from a cell of another width."], "doubts": ["The barrier to getting through the layer from the gas has no estimate here, and may be what limits this step.", "Some of these results are doubtful; see the notes after them."], "notes_on_the_results": {"doubts": ["In rev-vdW-DF2 2 of 4 starts of CHOH* didn't stay as they were. The lowest of those became COH* + H*, 0.78 eV below the given state, which may be short-lived.", "In rev-vdW-DF2 1 of 4 starts of CHOH* on the clean face didn't stay as they were. The lowest of those became COH* + H*, 0.90 eV below the given state, which may be short-lived."]}, "run_times": ["a search for a fragment's layers with the learned potential PET-MAD (180 atoms): 3,117 s on 16 vCPUs (AMD EPYC).", "anneals by molecular dynamics, and relaxations with a learned potential, and not DFT (130 atoms): 112 s on one shared H100.", "relaxations with a learned potential, and not DFT (130 atoms): 1 s on one shared H100.", "rev-vdW-DF2 relaxation of a slab in our DFT code, 4 runs (130 atoms): 353 to 556 s each on 16 vCPUs (AMD EPYC).", "rev-vdW-DF2 single point on a slab in our DFT code, with a search for lower electronic states, 4 runs (130 to 135 atoms): 76 to 2,363 s each on 16 vCPUs (AMD EPYC, Intel Xeon).", "a search for a fragment's poses with the learned potential PET-MAD (105 atoms): 618 s on 16 vCPUs (AMD EPYC).", "a search for a step's saddles with the learned potential PET-MAD, 2 runs (105 to 135 atoms): 1,487 to 2,138 s each on 16 vCPUs (AMD EPYC).", "a search for a fragment's poses among spectators with the learned potential PET-MAD (135 atoms): 630 s on 16 vCPUs (AMD EPYC).", "rev-vdW-DF2 search for a saddle and its ends in our DFT code, with the learned potential PET-MAD choosing the steps (135 atoms): 2,290 s on 16 vCPUs (AMD EPYC).", "r²SCAN+rVV10 single point on a slab in our DFT code, with a search for lower electronic states, 2 runs (130 to 135 atoms): 433 to 465 s each on 16 vCPUs (AMD EPYC).", "optB88-vdW single point on a slab in our DFT code, with a search for lower electronic states, 2 runs (130 to 135 atoms): 125 to 132 s each on 16 vCPUs (AMD EPYC).", "RPBE single point on a slab in our DFT code, with a search for lower electronic states, 2 runs (130 to 135 atoms): 126 to 184 s each on 16 vCPUs (AMD EPYC, Intel Xeon).", "rev-vdW-DF2 force constants of an adsorbate by finite differences in our DFT code (135 atoms): 1,290 s on 16 vCPUs (AMD EPYC)."]}